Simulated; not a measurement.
{"formula": "PdAs2O6", "space_group": "P-31m", "property": "phonon spectrum", "method": {"name": "harmonic phonons by finite displacements in r²SCAN", "program": "The DFT code for the forces and phonopy 4.13 for the interpolation, with our own scripts for the force constants and sums", "known_error": "In our tests of r²SCAN on magnetic insulators, mostly with a U, the highest optical frequency at Γ, without any longitudinal shift, was typically 1% from the measured one and at worst 35% (17 crystals), and the entropy, which lacks the spins' part, up to 22% too low (4)."}, "notes": ["The force constants are from frozen waves at 8 distinct wavevectors, on a superlattice that is at least 13 Å across.", "The LO–TO splitting is from Born charges and ε∞ found by perturbation theory with PBEsol+U, on the crystal as relaxed in PBEsol+U, with a U of 3.5 eV on Pd, so the longitudinal modes and the highest frequency are less sure than the rest.", "The sums over the modes are given whether or not the crystal survives to each temperature, and leave out anharmonicity, thermal expansion and the spins' part.", "An instability between the calculated wavevectors could be missed, as could a weak one to a uniform strain.", "The Debye temperature is that of a Debye spectrum with the same mean frequency, and can lie far from the usual one, which rests on the sound waves.", "The dispersion's lines are in the reciprocal axes of the conventional cell, and run from Γ up to the wave that doubles the primitive cell. A point with * is interpolated, which is least sure for the lowest branches, and can make a real mode imaginary. At ζ = 0 the longitudinal modes have their shift for that direction.", "The remaining notes are on the crystal's structure and ground state.", "r²SCAN can choose the wrong magnetic order, or give one to a crystal that really has none."], "caution": "The crystal's structure or ground state is in some doubt; see the notes after the results.", "structure": {"cell": {"a": 4.842, "c": 4.688}, "sites": [["Pd", "1a", 0, 0, 0], ["As", "2d", "1/3", "2/3", 0.5], ["O", "6k", 0.3719, 0, 0.2838]], "relaxed_in": "r²SCAN", "starting_structure": "a calculated one from the Materials Project"}, "values": {"has_imaginary_modes": false, "highest_frequency_cm-1": 764, "optical_frequencies_at_gamma_cm-1": [166, 187, 187, 193, 295, 295, 347, 365, 365, 406, 406, 410, 537, 537, 541, 541, 604, 604, 613, 631, 706, 726, 749, 749], "frequencies_at_zone_boundary_cm-1": {"A": [97, 97, 142, 142, 146, 180, 201, 277, 277, 356, 374, 374, 395, 404, 404, 541, 541, 554, 554, 598, 598, 649, 694, 719, 728, 750, 750], "M": [107, 132, 143, 147, 160, 172, 274, 282, 286, 317, 335, 371, 371, 415, 442, 515, 545, 589, 595, 612, 631, 639, 674, 718, 730, 739, 749], "L": [114, 131, 140, 154, 170, 200, 265, 269, 290, 326, 338, 347, 358, 431, 456, 528, 531, 594, 600, 613, 638, 640, 651, 690, 722, 736, 759]}, "dispersion_cm-1": {"(ζ, 0, 0)": {"ζ = 0": [0, 0, 0, 166, 187, 189, 193, 295, 295, 347, 365, 399, 406, 406, 410, 537, 537, 541, 604, 604, 613, 631, 697, 706, 726, 749, 749], "ζ = 1/4*": [64, 82, 137, 159, 170, 186, 194, 286, 298, 328, 371, 378, 389, 410, 427, 531, 540, 571, 589, 607, 617, 639, 694, 712, 727, 745, 749], "ζ = 1/2": [107, 132, 143, 147, 160, 172, 274, 282, 286, 317, 335, 371, 371, 415, 442, 515, 545, 589, 595, 612, 631, 639, 674, 718, 730, 739, 749]}, "(ζ, ζ, 0)": {"ζ = 0": [0, 0, 0, 166, 187, 189, 193, 295, 295, 347, 365, 399, 406, 406, 410, 537, 537, 541, 604, 604, 613, 631, 697, 706, 726, 749, 749], "ζ = 1/3*": [137, 137, 150, 150, 150, 166, 269, 269, 271, 342, 342, 379, 379, 382, 449, 491, 572, 587, 587, 618, 618, 663, 691, 691, 733, 733, 752], "ζ = 1/2": [107, 132, 143, 147, 160, 172, 274, 282, 286, 317, 335, 371, 371, 415, 442, 515, 545, 589, 595, 612, 631, 639, 674, 718, 730, 739, 749]}, "(0, 0, ζ)": {"ζ = 0": [0, 0, 0, 187, 187, 190, 193, 295, 295, 349, 365, 365, 406, 406, 410, 537, 537, 541, 541, 604, 604, 631, 706, 719, 726, 749, 749], "ζ = 1/4*": [64, 64, 90, 171, 171, 190, 197, 285, 285, 351, 372, 372, 404, 407, 407, 537, 537, 549, 549, 602, 602, 638, 702, 720, 726, 748, 748], "ζ = 1/2": [97, 97, 142, 142, 146, 180, 201, 277, 277, 356, 374, 374, 395, 404, 404, 541, 541, 554, 554, 598, 598, 649, 694, 719, 728, 750, 750]}}, "density_of_states": {"bin_width_cm-1": 40, "percent_of_modes": [0, 1, 4, 10, 9, 1, 4, 5, 7, 8, 5, 2, 2, 6, 8, 9, 3, 6, 11, 0]}, "mean_frequency_cm-1": 432, "mean_frequency_by_element_cm-1": {"Pd": 155, "As": 315, "O": 516}, "debye_temperature_of_the_mean_frequency_K": 828, "widest_gap_cm-1": 24, "branch_groups": [{"branches": 9, "range_cm-1": [0, 301], "kinetic_energy_percent": {"As": 35, "Pd": 32, "O": 32}}, {"branches": 6, "range_cm-1": [317, 466], "kinetic_energy_percent": {"O": 69, "As": 30}}, {"branches": 12, "range_cm-1": [490, 764], "kinetic_energy_percent": {"O": 91}}], "zero_point_energy_meV_per_atom": 80.3, "vibrational_free_energy_meV_per_atom": {"50 K": 80, "100 K": 79, "200 K": 73, "298 K": 60, "600 K": -11, "1000 K": -160}, "vibrational_entropy_J_per_K_mol_atoms": {"50 K": 0.7, "100 K": 3.1, "200 K": 9.3, "298 K": 15.3, "600 K": 29.4, "1000 K": 41.3}, "isochoric_heat_capacity_J_per_K_mol_atoms": {"50 K": 1.8, "100 K": 5.7, "200 K": 12.7, "298 K": 17.2, "600 K": 22.5, "1000 K": 24.0}, "isochoric_specific_heat_at_298_K_J_per_g_K": 0.44, "mean_on_site_force_constant_N_per_m": {"Pd": 172, "As": 572, "O": 282}, "rms_displacement_along_one_axis_at_298_K_Å": {"Pd": 0.063, "As": 0.055, "O": 0.069}, "rms_displacement_along_one_axis_at_0_K_Å": {"Pd": 0.033, "As": 0.032, "O": 0.05}, "rms_displacement_by_axis_at_298_K_Å": {"Pd": {"c": 0.064, "perpendicular to c": 0.062}, "As": {"c": 0.063, "perpendicular to c": 0.051}, "O": {"c": 0.074, "perpendicular to c": 0.067}}}, "ground_state": {"method": "r²SCAN", "program": "dft", "energy_above_hull_meV_per_atom": 0, "magnetic_order": "antiferromagnetic"}, "notes_on_the_results": {"notes": ["The optical frequencies at Γ are without the shift of the longitudinal modes, which takes none above the highest.", "The zone's boundary is listed only where a wave doubles the cell. The softest mode there has 65% of its kinetic energy on As and 35% on O, and moves the atoms mostly perpendicular to c.", "The forces are those of its calculated antiferromagnetic order at 0 K.", "The remaining notes are on the crystal's structure and ground state.", "Without a U, the gap in r²SCAN of a compound with moments on an open d shell can be several times too narrow."]}, "run_times": {"this_property": ["r²SCAN single point, 54 runs (spin-polarised): from 7 s (18 atoms, 192 k-points) to 3.4 min (108 atoms, 32 k-points) on 16 vCPUs, summing to 66 min.", "PBEsol+U single point, 2 runs (18 atoms, spin-polarised): 8 s (75 k-points) and 18 s (256 k-points) on 4 vCPUs (AMD EPYC).", "PBEsol+U relaxation (18 atoms, 75 k-points, spin-polarised, 6 steps): 9 s on 16 vCPUs (AMD EPYC).", "PBEsol+U single point with band energies, 3 runs (18 atoms, 256 k-points, spin-polarised): from 11 s (bands at 22 k-points) to 16 s (bands at 55 k-points) on 16 vCPUs (AMD EPYC), summing to 41 s.", "PBEsol+U DFPT permittivity and Born charges with their ground state (18 atoms, 75 k-points, 6×6×6 k-mesh for the field's response in a reduced basis, spin-polarised): 1.8 min on 16 vCPUs (AMD EPYC).", "phonopy, phonon spectrum and thermal properties from given force constants (9 atoms): 4 s on 4 vCPUs (AMD EPYC).", "phonopy, phonon density of states from given force constants (9 atoms): 3 s on 4 vCPUs (AMD EPYC).", "phonopy, phonon dispersion from given force constants (9 atoms): 2 s on 4 vCPUs (AMD EPYC).", "Together these used 18 vCPU-hours."]}}